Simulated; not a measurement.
{"formula": "CdC4N2H4Cl2", "space_group": "C2/m", "property": "infrared spectrum", "method": {"name": "r²SCAN+rVV10, from the harmonic vibrations at Γ and the Born charges, with the response to a field in r²SCAN", "program": "dft", "known_error": "In our tests of r²SCAN on 200 measured infrared and Raman lines of 41 crystals, half of the frequencies were within 1.6% and nine in ten within 7%, soft ones worst, but no intensity was compared with a measurement."}, "notes": ["By symmetry, the optical modes are 9Ag + 9Bg, seen in Raman spectra alone; and 8Au + 10Bu, seen in infrared spectra alone.", "Only a few kinds of bond are examined in naming a mode's motion, so it may also stretch others.", "The lines are at their harmonic, transverse frequencies. Stability away from Γ wasn't calculated. Intensities are areas, averaged over directions and for a mole of the formula as it's written. A relative one has the largest as 100, and is null where symmetry forbids the line. Brackets give the direction of the field that is absorbed. Only the main shares of the kinetic energy are given.", "Harmonic stretches of bonds to H lie several per cent above the real ones.", "The remaining notes are on the crystal's structure and ground state.", "The gap in r²SCAN+rVV10 is typically 20 to 30% too narrow, by our tests."], "values": {"infrared_active_lines": 18, "strongest_line_cm-1": 1439, "its_intensity_km_per_mol": 257, "total_intensity_km_per_mol": 1154, "highest_polar_longitudinal_frequency_cm-1": 3193, "lines": [{"frequency_cm-1": 82, "symmetry": "Bu (⊥ b)", "relative_intensity": 2, "raman_active": false, "kinetic_energy": "C 42%, Cd 33%, N 19%", "motion": "shifts C₄H₄N₂ groups"}, {"frequency_cm-1": 107, "symmetry": "Ag", "relative_intensity": null, "raman_active": true, "kinetic_energy": "C 74%, H 19%", "motion": "turns C₄H₄N₂ groups"}, {"frequency_cm-1": 109, "symmetry": "Bg", "relative_intensity": null, "raman_active": true, "kinetic_energy": "Cl 98%"}, {"frequency_cm-1": 119, "symmetry": "Au (∥ b)", "relative_intensity": 35, "raman_active": false, "kinetic_energy": "Cl 65%, Cd 34%"}, {"frequency_cm-1": 128, "symmetry": "Bu (⊥ b)", "relative_intensity": 1, "raman_active": false, "kinetic_energy": "C 41%, Cd 27%, N 23%", "motion": "shifts C₄H₄N₂ groups"}, {"frequency_cm-1": 135, "symmetry": "Ag", "relative_intensity": null, "raman_active": true, "kinetic_energy": "Cl 93%"}, {"frequency_cm-1": 154, "symmetry": "Bg", "relative_intensity": null, "raman_active": true, "kinetic_energy": "N 62%, C 30%", "motion": "turns C₄H₄N₂ groups"}, {"frequency_cm-1": 179, "symmetry": "Bu (⊥ b)", "relative_intensity": 65, "raman_active": false, "kinetic_energy": "Cl 71%, Cd 23%"}, {"frequency_cm-1": 188, "symmetry": "Bg", "relative_intensity": null, "raman_active": true, "kinetic_energy": "C 50%, N 34%", "motion": "turns C₄H₄N₂ groups"}, {"frequency_cm-1": 209, "symmetry": "Bu (⊥ b)", "relative_intensity": 55, "raman_active": false, "kinetic_energy": "Cl 67%, Cd 32%"}, {"frequency_cm-1": 210, "symmetry": "Au (∥ b)", "relative_intensity": 6, "raman_active": false, "kinetic_energy": "C 43%, Cd 23%, N 22%", "motion": "shifts C₄H₄N₂ groups"}, {"frequency_cm-1": 213, "symmetry": "Ag", "relative_intensity": null, "raman_active": true, "kinetic_energy": "Cl 100%"}, {"frequency_cm-1": 355, "symmetry": "Au (∥ b)", "relative_intensity": 0, "raman_active": false, "kinetic_energy": "C 62%, H 37%", "motion": "bends C₄H₄N₂ groups"}, {"frequency_cm-1": 447, "symmetry": "Bu (⊥ b)", "relative_intensity": 27, "raman_active": false, "kinetic_energy": "N 68%, C 24%", "motion": "bends C₄H₄N₂ groups"}, {"frequency_cm-1": 656, "symmetry": "Ag", "relative_intensity": null, "raman_active": true, "kinetic_energy": "N 61%, C 34%", "motion": "bends C₄H₄N₂ groups"}, {"frequency_cm-1": 715, "symmetry": "Bg", "relative_intensity": null, "raman_active": true, "kinetic_energy": "C 85%", "motion": "bends C₄H₄N₂ groups"}, {"frequency_cm-1": 771, "symmetry": "Bg", "relative_intensity": null, "raman_active": true, "kinetic_energy": "C 46%, N 36%, H 18%", "motion": "bends C₄H₄N₂ groups"}, {"frequency_cm-1": 821, "symmetry": "Bu (⊥ b)", "relative_intensity": 22, "raman_active": false, "kinetic_energy": "H 86%", "motion": "bends C₄H₄N₂ groups"}, {"frequency_cm-1": 945, "symmetry": "Ag", "relative_intensity": null, "raman_active": true, "kinetic_energy": "H 79%, C 21%", "motion": "bends C₄H₄N₂ groups"}, {"frequency_cm-1": 1007, "symmetry": "Bg", "relative_intensity": null, "raman_active": true, "kinetic_energy": "H 75%, C 25%", "motion": "bends C₄H₄N₂ groups"}, {"frequency_cm-1": 1007, "symmetry": "Au (∥ b)", "relative_intensity": 2, "raman_active": false, "kinetic_energy": "H 62%, C 37%", "motion": "bends C₄H₄N₂ groups"}, {"frequency_cm-1": 1052, "symmetry": "Ag", "relative_intensity": null, "raman_active": true, "kinetic_energy": "C 62%, N 28%", "motion": "stretches C–C"}, {"frequency_cm-1": 1061, "symmetry": "Au (∥ b)", "relative_intensity": 47, "raman_active": false, "kinetic_energy": "N 54%, C 33%", "motion": "bends C₄H₄N₂ groups"}, {"frequency_cm-1": 1109, "symmetry": "Bu (⊥ b)", "relative_intensity": 3, "raman_active": false, "kinetic_energy": "H 55%, C 36%"}, {"frequency_cm-1": 1147, "symmetry": "Au (∥ b)", "relative_intensity": 34, "raman_active": false, "kinetic_energy": "C 52%, H 45%", "motion": "bends C₄H₄N₂ groups"}, {"frequency_cm-1": 1235, "symmetry": "Ag", "relative_intensity": null, "raman_active": true, "kinetic_energy": "H 81%, C 18%", "motion": "bends C₄H₄N₂ groups"}, {"frequency_cm-1": 1261, "symmetry": "Bu (⊥ b)", "relative_intensity": 17, "raman_active": false, "kinetic_energy": "C 57%, N 43%", "motion": "stretches C–N antisymmetrically"}, {"frequency_cm-1": 1356, "symmetry": "Bg", "relative_intensity": null, "raman_active": true, "kinetic_energy": "H 82%", "motion": "bends C₄H₄N₂ groups"}, {"frequency_cm-1": 1439, "symmetry": "Bu (⊥ b)", "relative_intensity": 100, "raman_active": false, "kinetic_energy": "H 49%, C 37%"}, {"frequency_cm-1": 1507, "symmetry": "Au (∥ b)", "relative_intensity": 3, "raman_active": false, "kinetic_energy": "H 46%, C 44%"}, {"frequency_cm-1": 1562, "symmetry": "Bg", "relative_intensity": null, "raman_active": true, "kinetic_energy": "C 51%, N 44%", "motion": "stretches C–N antisymmetrically"}, {"frequency_cm-1": 1630, "symmetry": "Ag", "relative_intensity": null, "raman_active": true, "kinetic_energy": "C 77%"}, {"frequency_cm-1": 3183, "symmetry": "Bg", "relative_intensity": null, "raman_active": true, "kinetic_energy": "H 92%", "motion": "stretches C–H"}, {"frequency_cm-1": 3185, "symmetry": "Au (∥ b)", "relative_intensity": 22, "raman_active": false, "kinetic_energy": "H 92%", "motion": "stretches C–H"}, {"frequency_cm-1": 3192, "symmetry": "Bu (⊥ b)", "relative_intensity": 7, "raman_active": false, "kinetic_energy": "H 91%", "motion": "stretches C–H"}, {"frequency_cm-1": 3194, "symmetry": "Ag", "relative_intensity": null, "raman_active": true, "kinetic_energy": "H 91%", "motion": "stretches C–H"}]}, "structure": {"cell": {"a": 11.722, "b": 7.524, "c": 3.725, "beta": 94.37}, "sites": [["Cd", "2a", 0, 0, 0], ["C", "8j", 0.0912, 0.4078, 0.9104], ["N", "4g", 0, 0.3164, 0], ["H", "8j", 0.1647, 0.3332, 0.8348], ["Cl", "4i", 0.1578, 0, 0.537]], "relaxed_in": "r²SCAN+rVV10", "starting_structure": "a measured one from the Crystallography Open Database"}, "ground_state": {"method": "r²SCAN+rVV10", "program": "dft", "energy_above_hull_meV_per_atom": 196, "magnetic_order": "none"}, "notes_on_the_results": {"notes": ["The Born charges, as means over directions and each element's atoms, are 2.42 for Cd, 0.06 for C, −0.48 for N, 0.17 for H and −1.21 for Cl. A line's dipole needn't follow from the mean Born charges, since their principal values run from −0.28 to 0.34 for C, from −0.86 to −0.08 for N and from −1.41 to −0.88 for Cl."]}, "run_times": {"this_property": ["r²SCAN+rVV10 finite-difference Γ-point phonons with their ground state (13 atoms, 54 k-points): 37 s on 16 vCPUs (AMD EPYC).", "r²SCAN DFPT permittivity and Born charges with their ground state (13 atoms, 54 k-points, further k-points of its own for the field's response): 9 s on 16 vCPUs (AMD EPYC).", "Together these used 12 vCPU-minutes."]}}